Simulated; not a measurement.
{"formula": "BaCo8P4", "space_group": "I4/m", "property": "Bader charges", "method": {"name": "r²SCAN, with Bader's analysis of the density", "program": "our DFT code", "known_error": "In our tests on over 100 crystals, our DFT code's and VASP's mean charges of an element differed by 0.01 e in the median, and by about 0.3 e at most, in perchlorates, where our DFT code's match a calculation with all the electrons."}, "notes": ["Sites are numbered by element in the order of the structure's list, and are given only where an element's atoms differ by 0.05 e or more.", "A Bader charge is not an oxidation state: in a salt it's usually smaller, and in an alloy it also counts how the atoms share the space.", "Our own script averages the atoms' charges, and gives any maximum of the density on a bond between two like atoms of a non-metal or metalloid to those atoms.", "Electrons between the atoms, as in an electride, count as an atom's unless the density has a maximum there.", "The remaining notes are on the crystal's structure and ground state.", "r²SCAN puts the magnetic metals Cr, Fe and Co too low in energy beside many of their compounds, so one that has been made can seem unstable, most of all where that element is among its competing phases.", "r²SCAN can give a metal moments that are too large, or that the real one lacks, and can choose the wrong order."], "caution": "The crystal's structure or ground state is in some doubt; see the notes after the results.", "structure": {"cell": {"a": 9.766, "c": 3.605}, "sites": [["Ba", "2a", 0, 0, 0], ["Co", "8h", 0.0109, 0.3765, 0], ["Co", "8h", 0.2337, 0.6556, 0], ["P", "8h", 0.2291, 0.4203, 0]], "relaxed_in": "r²SCAN", "starting_structure": "a calculated one from the Open Quantum Materials Database"}, "values": {"mean_charges_e": {"Ba": 1.3, "Co": 0.14, "P": -0.61}, "charges_of_unlike_sites_e": {"Co1": 0.11, "Co2": 0.17}, "mean_basin_volumes_Å3": {"Ba": 23.4, "Co": 10.8, "P": 15.5}}, "ground_state": {"method": "r²SCAN", "program": "our DFT code", "energy_above_hull_meV_per_atom": 78, "magnetic_order": "antiferromagnetic", "kind_of_order_is_decided_in_this_method": false}, "notes_on_the_results": {"notes": ["The remaining notes are on the crystal's structure and ground state.", "The magnetic order is undecided, since the lowest states are too close to rank with confidence."]}, "run_times": {"this_property": ["Our DFT code, r²SCAN single point with Bader charges (26 atoms, 324 k-points, spin-polarised): 2.6 min on 16 vCPUs (AMD EPYC)."]}}